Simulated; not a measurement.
{"formula": "Pd2Si", "space_group": "P-62m", "property": "a calculation that gave no result", "of": {"calculation": "a search for hops corrected by DFT", "settings": {"ion": "Pd", "by": "interstitial", "directions": 1}}, "method": {"name": "a search for hops corrected by DFT, for the crystal as relaxed in r²SCAN", "program": "UPET 0.3.1, and the DFT code"}, "structure": {"cell": {"a": 6.463, "c": 3.51}, "sites": [["Pd", "3f", 0.3937, 0, 0], ["Pd", "3g", 0.7355, 0, 0.5], ["Si", "1a", 0, 0, 0], ["Si", "2d", "1/3", "2/3", 0.5]], "relaxed_in": "r²SCAN", "starting_structure": "a measured one from the Crystallography Open Database"}, "ground_state": {"method": "r²SCAN", "program": "dft", "energy_above_hull_meV_per_atom": 0, "magnetic_order": "none"}, "notes_on_the_results": {"notes": ["No barrier is given for interstitial Pd, since one candidate hop's saddle wasn't reached or wasn't sought, and the learned potential's rough energy halfway along it leaves open that this hop gives a lower path. The search ran in the learned potential PET-MAD, in a supercell of 54 atoms that repeats every 9.5 Å, with the crystal's lattice held. The interstitial is neutral, since the crystal is a metal. As the potential relaxes it in this supercell, without DFT, the interstitial is at (0.33, 0.67, 0.00), with 2 Si at 2.39 Å and 9 Pd at 2.57 to 2.91 Å. Energies are counted from the interstitial's lowest form, and the potential's values, in the same supercell, are in brackets. Those, and the lengths of the hops, come from structures that the potential relaxed and DFT didn't. The hop calculated in r²SCAN is one in which 2 atoms move together, by 1.99 and 1.98 Å, with its saddle at 0.45 eV (0.40). The potential's own energies, on structures that it relaxed and DFT didn't, give 0.40 eV in this supercell. Taken as they stand, DFT's give a path in the ab plane at 0.45 eV. That figure fails a check, so it may be far off, and doesn't count as a value. The potential's own figures are also in doubt, since the top of a hop that may decide the barrier changes from 2.88 to 0.06 eV between supercells of 54 and 324 atoms. So large a fall of the potential's barrier probably isn't an effect of the cell's size. In 16 of 18 such falls that we tested, the saddle had slid off as it was relaxed again in the larger cell. Within one search, any second potential only recalculates the energies, with no atom moved, and its figures aren't given here."]}, "run_times": {"this_calculation": ["The learned potential PET-MAD, relaxations and nudged elastic bands for an interstitial's hops (55 atoms, at least 5 paths, minima and saddles relaxed again with 325 atoms): 21 min on 16 vCPUs (AMD EPYC).", "The learned potential PET-MAD, finite-difference Hessian to precondition DFT's steps, 2 runs (55 atoms): 35 to 36 s each on 4 vCPUs (Intel Xeon).", "r²SCAN single point, 4 runs (55 atoms, 80 k-points): 43 to 74 s each on 16 vCPUs (AMD EPYC), summing to 4.2 min.", "Together these used 6.9 vCPU-hours."]}}